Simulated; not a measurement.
{"film": "amorphous In–Ga–Zn oxide (In:Ga:Zn = 2:1:2)", "defect": "one added H", "series": "Added H atoms in amorphous In–Ga–Zn oxide (In:Ga:Zn = 2:1:2), from site to site", "method": "Plane-wave PAW DFT in our DFT code, at the one k-point (¼, ¼, ¼) and at the film's own fixed lattice. r²SCAN found the structures, with the middle of a smooth cutoff at 330 eV in the searches and then at 540 eV. HSE06, DD-PBE0 and HISS are single points at those structures, at 510 eV. DD-PBE0 has 1/ε∞ = 0.265 of exact exchange, by the film's calculated ε∞, and HISS is a double range-separated hybrid. An even number of electrons was relaxed without spin, and then tested for a lower magnetic state in r²SCAN, but in the hybrids only at saddles with a narrow gap. \"HSE06, relaxed\" is no single point, but has each structure converged again in HSE06. At each charge DFT relaxed starting structures about the site, and for a full shell that stayed there a learned potential proposed more. The lowest form at the site was taken, which needn't be the lowest in the cell. Where hops were searched, it then settled, step by step, into any lower minimum that it reaches with its electrons kept, either over less than 0.2 eV or, if that minimum is no hop away, by a way no higher than its lowest hop. Values are for the settled form unless they say otherwise. H was searched throughout one sphere, of radius 3.5 Å about an O, so its forms lie at different places. At +1 it's a hydroxyl. At −1 it was searched as H⁻ on metal, and separately as a hydroxyl beside two electrons that metals trap within 4.2 Å of the H, and a level takes the lower of those in each method unless it says otherwise. That second search mostly began by drawing two metals together as the O between them made way. It had no learned potential, hops or settling, so how fast its form arises is unknown, and charge 0 wasn't started from it. A hop moves an O or H by over 1.5 Å to another site, or changes what an H is bonded to. It keeps any trapped electrons at every minimum and saddle on its way, and in r²SCAN has a barrier back of at least 0.15 eV. Its barrier is r²SCAN's highest saddle over the start, with no zero-point energy or correction for images. Where it has several, those within 0.1 eV of that one were tested too, and some lower ones, as where its prefactor is large. Its rate adds the waiting time over any of them that lengthens the wait by a quarter or more in some method. An untested one may still be the slowest. A rate is along that one way, and counts no time in any minimum but the start. A hop's end may fall further. A single hop may be undone, so these aren't the activation energies of diffusion. Climbing-image nudged elastic bands (NEBs) ran towards the likeliest neighbouring minima. A saddle was sought at each hump, and any that converged was relaxed down both sides, until saddles, or NEBs with no hump, joined the two ends, or a few rounds had run. The lowest hops found are given, with each sort of end in turn. Rates are from harmonic transition-state theory with quantum modes and no thermal expansion, times Skodje and Truhlar's tunnelling factor for a parabolic barrier. A prefactor is one saddle's rate divided by exp(−barrier/kT), so it includes the zero-point energy, which the barrier leaves out. Every method's rate has r²SCAN's prefactor, in which any other mode within 15 cm⁻¹ of zero counts as 15. The modes are the whole cell's, at the lower cutoff. Structures and charges are r²SCAN's. In, Ga and Zn count as bonded to O within 2.65, 2.35 and 2.5 Å, and to H within 2.45, 2.2 and 2.25. A bond to O is broken or made if it passes that by 0.15 Å on both sides. Coordinates are in Å from the O, the vacant site, the H or the middle of two H.", "film's_making": "The film is modelled by 7 cubic, periodic and stoichiometric cells of 161 atoms, with no surface and no hydrogen of their own. A learned potential cooled each from a melt, at 10 K/ps from 1,900 to 700 K, at no pressure. 1 more of this film's cells was dropped for beginning to crystallise. r²SCAN relaxed the cells to zero pressure, though a cube keeps a shear stress of about 1 GPa, and aged them: it put a vacancy (neutral, and +2) or a proton at each O, or a hydride beside each metal atom, relaxed, undid that and relaxed again, and kept any form that was over 0.04 eV lower with no O–O or metal–metal bond. A wider search can still find lower ones. A sputtered or ALD film isn't made so, and its structure may differ.", "known_errors": "At 34 sites r²SCAN's search was repeated with twice the effort and another seed. Of their 50 lowest barriers, 37 stayed within 0.05 eV. The rest moved by a median of 24%, and three several-fold, mostly as the defect began in another form. At the full cutoff and with opposite finite differences, 12 hops' r²SCAN prefactors moved by 0.08 of a decade (root mean square; 20%), but the harmonic approximation itself wasn't tested. Converged again in cells eight times as large, in r²SCAN at the lower cutoff, 61 barriers moved by 0.10 eV (root mean square; 12% of their mean), and most where the defect rearranges the film widely. Nine more had saddles whose filled level lay over r²SCAN's conduction edge or within 0.3 eV of it, and at least four of those ionised. Even with their electrons kept at the defect, the nine fell by 25% on average (17% in HSE06 at those structures), and two by over 75%. At the same structures, 31 r²SCAN barriers differed in VASP by 0.05 eV (root mean square; 6%). Against the RPA at the same structures, 36 barriers of defects with H were on average 12% lower in r²SCAN, and 7 to 8% in HSE06 and DD-PBE0, while HISS's scattered by 12%. For 24 of bare vacancies, the root mean square difference was 5% in HSE06 and DD-PBE0, 10% in r²SCAN and 14% in HISS. ", "lab_check": "We found no measurement of single hops in a film, or of H⁻'s, so only H⁺'s long-range diffusion was tested. For H⁺ in crystalline In₂O₃, HSE06's diffusivity at 450 °C was 6 times the measured one, within our bar of 30 times, but its activation energy was 44% (0.21 eV) too high, which misses our bar of 25%. In amorphous InGaZnO₄, HSE06's diffusivity (a geometric mean of eight cells) was off from four measured ones by a factor of 12 (from the logarithms' root mean square), within the bar of 30, being about 12 times too low at 100 °C and 19 times too high at 400. Its activation energy was 54% (0.44 eV) over the slope through those four, which misses the bar of 25%, and the other methods' were 46 to 68% over. The search was widened after the first comparison, in which HSE06 had a factor of 14 and 61%. The four are from one study, by way of a later paper's figure, of films rich in H whose ratio we took to be 1:1:1, and don't lie on one line: deuterium's slope up to 200 °C is 0.89 eV, and H's from 300 °C is 1.29. In crystalline ZnO, where we set no bar as measured slopes disagree, HSE06's diffusivity at 300 °C was about 85 times two measured ones, which traps may lower. Models of films' anneals and transistors' drift that were built on like calculations have missed their tests against measurements.", "cell": {"atoms": "In28 Ga14 Zn28 O91", "side_Å": 12.72, "film's_density_g/cm³": 6.03}, "site": "cell 4, site 117, an O that was chosen at random, apart from its cell's others", "charges": [{"charge": "+1", "start": {"hydrogen_is": "a hydroxyl", "hydrogen": [{"nearest_O_Å": 1.005, "next_O_Å": 1.58, "between_those_O_Å": 2.53, "nearest_O's_metals": "In at 2.12 Å (6 O), Zn at 2.15 Å (5 O), In at 2.34 Å (6 O)", "Bader_charge_e": 0.63}]}, "search": "16 relaxations at neighbouring places, 23 NEBs and 34 saddles, after pooling with another search in this cell", "hops": [{"hop": "the proton moves to another O", "saddles_on_the_way": 1, "H_moves_Å": [2.7], "film's_change": {"furthest_move": "In by 0.74 Å", "move_over_0.5_Å": "1 In, 1 Zn and 1 O", "bonds_broken": "1 In–O", "bonds_made": "1 In–O and 1 Zn–O"}, "saddle": {"its_unstable_mode_moves_most": "H", "hydrogen": [{"nearest_O_Å": 0.96, "next_O_Å": 2.25, "between_those_O_Å": 2.7, "nearest_O's_metals": "Zn at 1.96 Å (4 O), In at 2.11 Å (5 O)", "Bader_charge_e": 0.56}], "atoms_within_3.5_Å_of_the_moving_H_xyz": "H 0.00 0.00 0.00; O 0.33 0.90 0.07; O 1.32 -1.33 1.23; In 2.12 0.88 -1.04; O -1.00 -0.48 -2.29; In -2.12 -1.25 1.03; Zn -0.37 2.58 -0.64; O -2.84 0.40 0.04; O -1.20 -2.76 -0.09; Zn 2.43 -2.20 -0.20; In -2.53 0.86 -2.04; In -0.53 -2.53 -2.16", "imaginary_wavenumber_cm⁻¹": 455}, "end": {"hydrogen_is": "a hydroxyl", "hydrogen": [{"nearest_O_Å": 1.041, "next_O_Å": 1.48, "between_those_O_Å": 2.51, "nearest_O's_metals": "Zn at 2.10 Å (4 O), In at 2.14 Å (5 O), In at 2.31 Å (5 O)", "Bader_charge_e": 0.61}]}, "end_over_the_start_eV": {"r²SCAN": 0.18, "HSE06": 0.2, "DD-PBE0": 0.21, "HISS": 0.25, "HSE06, relaxed": 0.2}, "barrier_eV": {"r²SCAN": 0.79, "HSE06": 0.75, "DD-PBE0": 0.75, "HISS": 0.78, "HSE06, relaxed": 0.75}, "barrier's_range_across_methods": {"eV": 0.04, "percent_of_their_mean": 5}, "zero-point_change_eV": -0.01, "rates": {"100 °C": {"prefactor_THz": 9.1, "log10_of_the_rate_per_second": {"r²SCAN": 2.3, "HSE06": 2.8, "DD-PBE0": 2.8, "HISS": 2.4, "HSE06, relaxed": 2.9}, "range_in_decades": 0.5, "H's_rate_over_D's": 1.3}, "250 °C": {"prefactor_THz": 10.0, "log10_of_the_rate_per_second": {"r²SCAN": 5.4, "HSE06": 5.8, "DD-PBE0": 5.8, "HISS": 5.5, "HSE06, relaxed": 5.8}, "range_in_decades": 0.4, "H's_rate_over_D's": 1.2}, "400 °C": {"prefactor_THz": 11.0, "log10_of_the_rate_per_second": {"r²SCAN": 7.2, "HSE06": 7.4, "DD-PBE0": 7.4, "HISS": 7.2, "HSE06, relaxed": 7.5}, "range_in_decades": 0.3, "H's_rate_over_D's": 1.2}}}, {"hop": "the proton moves to another O", "saddles_on_the_way": 2, "H_moves_Å": [3.07], "film's_change": {"furthest_move": "In by 0.88 Å", "move_over_0.5_Å": "2 In and 1 O", "bonds_broken": "2 In–O and 1 Zn–O", "bonds_made": "1 In–O"}, "saddle": {"its_unstable_mode_moves_most": "H", "hydrogen": [{"nearest_O_Å": 1.204, "next_O_Å": 1.24, "between_those_O_Å": 2.43, "nearest_O's_metals": "In at 2.09 Å (5 O), In at 2.21 Å (5 O), Zn at 2.45 Å (5 O), In at 2.65 Å (6 O)", "Bader_charge_e": 0.6}], "atoms_within_3.5_Å_of_the_moving_H_xyz": "H 0.00 0.00 0.00; O -1.02 0.64 -0.02; O 1.09 -0.53 0.24; Zn -0.49 -0.70 -2.00; In -0.62 0.93 2.02; Zn 2.24 1.11 0.41; O -1.39 -2.01 -0.96; Ga 1.97 -1.80 -0.76; O 0.06 1.09 -2.62; In -1.12 2.33 -1.44; O 1.18 2.13 1.71; O -1.90 -0.95 2.14; In -2.89 -1.21 0.29; O 1.56 -1.34 -2.52; Zn 2.02 0.69 -2.77", "imaginary_wavenumber_cm⁻¹": 806}, "end": {"hydrogen_is": "a hydroxyl", "hydrogen": [{"nearest_O_Å": 0.987, "next_O_Å": 1.79, "between_those_O_Å": 2.73, "nearest_O's_metals": "Ga at 1.88 Å (4 O), Zn at 2.11 Å (4 O)", "Bader_charge_e": 0.59}]}, "end_over_the_start_eV": {"r²SCAN": 0.71, "HSE06": 0.76, "DD-PBE0": 0.76, "HISS": 0.8, "HSE06, relaxed": 0.72}, "barrier_eV": {"r²SCAN": 0.92, "HSE06": 0.96, "DD-PBE0": 0.97, "HISS": 1.04, "HSE06, relaxed": 0.92}, "barrier's_range_across_methods": {"eV": 0.12, "percent_of_their_mean": 12}, "zero-point_change_eV": -0.11, "other_saddles_that_slow_it": [{"over_r²SCAN's_highest_eV": {"r²SCAN": -0.02, "HSE06": -0.01, "DD-PBE0": -0.02, "HISS": -0.1}, "imaginary_wavenumber_cm⁻¹": 42, "zero-point_change_eV": 0.01, "prefactor_THz": {"100 °C": 21.0, "250 °C": 26.0, "400 °C": 30.0}}], "rates": {"100 °C": {"prefactor_THz": 3500.0, "log10_of_the_rate_per_second": {"r²SCAN": 1.2, "HSE06": 0.5, "DD-PBE0": 0.5, "HISS": 0.6, "HSE06, relaxed": 0.9}, "range_in_decades": 0.7, "H's_rate_over_D's": 0.9}, "250 °C": {"prefactor_THz": 1700.0, "log10_of_the_rate_per_second": {"r²SCAN": 4.7, "HSE06": 4.3, "DD-PBE0": 4.3, "HISS": 4.4, "HSE06, relaxed": 4.6}, "range_in_decades": 0.5, "H's_rate_over_D's": 0.9}, "400 °C": {"prefactor_THz": 1200.0, "log10_of_the_rate_per_second": {"r²SCAN": 6.7, "HSE06": 6.4, "DD-PBE0": 6.4, "HISS": 6.4, "HSE06, relaxed": 6.6}, "range_in_decades": 0.4, "H's_rate_over_D's": 0.9}}, "notes": ["Its prefactor is unusually large, as the modes are much softer at the saddle. The harmonic rate may be too high.", "Its rates, and H's over D's (in r²SCAN), count the other saddle given too, while the barrier and the prefactor beside them are those of r²SCAN's highest alone. A height over it is from single points at both saddles, as the search left them, with spin tested only at a narrow gap. Relaxed HSE06 takes HSE06's."]}, {"hop": "the proton moves to another O", "saddles_on_the_way": 1, "H_moves_Å": [1.62], "film's_change": {"furthest_move": "Zn by 0.98 Å", "move_over_0.5_Å": "2 Zn, 3 O and 1 In", "bonds_broken": "1 In–O and 1 Zn–O", "bonds_made": "2 In–O and 2 Zn–O"}, "saddle": {"its_unstable_mode_moves_most": "H", "hydrogen": [{"nearest_O_Å": 1.205, "next_O_Å": 1.27, "between_those_O_Å": 2.44, "nearest_O's_metals": "Zn at 2.09 Å (4 O), In at 2.16 Å (5 O), In at 2.20 Å (6 O)", "Bader_charge_e": 0.59}], "atoms_within_3.5_Å_of_the_moving_H_xyz": "H 0.00 0.00 0.00; O -1.06 -0.32 0.48; O 1.14 -0.12 -0.56; In -0.23 -2.23 -0.23; In -2.02 0.13 -1.40; O -0.59 1.64 -1.79; In 2.27 -0.41 1.17; Zn -0.56 -0.62 2.49; O 0.77 -1.98 1.60; O -1.44 -1.82 -1.99; Zn 2.19 -1.31 -1.98; In 1.37 1.58 -2.46; O 0.93 0.45 3.10", "imaginary_wavenumber_cm⁻¹": 1049}, "end": {"hydrogen_is": "a hydroxyl", "hydrogen": [{"nearest_O_Å": 0.976, "next_O_Å": 2.27, "between_those_O_Å": 2.84, "nearest_O's_metals": "Zn at 2.18 Å (4 O), In at 2.29 Å (6 O), In at 2.34 Å (6 O)", "Bader_charge_e": 0.57}]}, "end_over_the_start_eV": {"r²SCAN": 0.59, "HSE06": 0.64, "DD-PBE0": 0.64, "HISS": 0.67, "HSE06, relaxed": 0.62}, "barrier_eV": {"r²SCAN": 1.0, "HSE06": 0.99, "DD-PBE0": 0.99, "HISS": 1.0, "HSE06, relaxed": 0.98}, "barrier's_range_across_methods": {"eV": 0.02, "percent_of_their_mean": 2}, "zero-point_change_eV": -0.09, "rates": {"100 °C": {"prefactor_THz": 550.0, "log10_of_the_rate_per_second": {"r²SCAN": 1.2, "HSE06": 1.4, "DD-PBE0": 1.4, "HISS": 1.2, "HSE06, relaxed": 1.5}, "range_in_decades": 0.3, "H's_rate_over_D's": 4.4}, "250 °C": {"prefactor_THz": 190.0, "log10_of_the_rate_per_second": {"r²SCAN": 4.7, "HSE06": 4.8, "DD-PBE0": 4.7, "HISS": 4.7, "HSE06, relaxed": 4.9}, "range_in_decades": 0.2, "H's_rate_over_D's": 2.7}, "400 °C": {"prefactor_THz": 120.0, "log10_of_the_rate_per_second": {"r²SCAN": 6.6, "HSE06": 6.7, "DD-PBE0": 6.7, "HISS": 6.6, "HSE06, relaxed": 6.7}, "range_in_decades": 0.2, "H's_rate_over_D's": 2.1}}}, {"hop": "the proton moves to another O", "saddles_on_the_way": 1, "H_moves_Å": [1.78], "film's_change": {"furthest_move": "In by 0.88 Å", "move_over_0.5_Å": "2 In and 3 O", "bonds_broken": "2 In–O and 1 Zn–O", "bonds_made": "2 In–O and 1 Zn–O"}, "saddle": {"its_unstable_mode_moves_most": "H", "hydrogen": [{"nearest_O_Å": 1.213, "next_O_Å": 1.23, "between_those_O_Å": 2.44, "nearest_O's_metals": "In at 2.15 Å (5 O), In at 2.20 Å (5 O), In at 2.26 Å (6 O)", "Bader_charge_e": 0.59}], "atoms_within_3.5_Å_of_the_moving_H_xyz": "H 0.00 0.00 0.00; O -1.06 -0.44 -0.39; O 1.06 0.32 0.55; In -0.63 -1.79 1.22; Zn 2.02 -0.95 -0.80; In -2.00 1.12 0.83; O -0.52 2.49 0.34; In 1.36 2.05 -0.74; O 0.98 -2.43 0.00; In -1.08 -1.01 -2.58; O -1.84 -0.28 2.34; O 1.11 -1.29 -2.70; In 2.07 0.02 2.44; O 2.63 0.75 -1.77; O 0.57 -1.48 2.91; O -1.44 1.08 -2.85", "imaginary_wavenumber_cm⁻¹": 922}, "end": {"hydrogen_is": "a hydroxyl", "hydrogen": [{"nearest_O_Å": 0.976, "next_O_Å": 1.96, "between_those_O_Å": 2.74, "nearest_O's_metals": "In at 2.21 Å (6 O), In at 2.29 Å (6 O), In at 2.32 Å (5 O)", "Bader_charge_e": 0.56}]}, "end_over_the_start_eV": {"r²SCAN": 0.87, "HSE06": 0.93, "DD-PBE0": 0.94, "HISS": 1.0}, "barrier_eV": {"r²SCAN": 1.08, "HSE06": 1.15, "DD-PBE0": 1.16, "HISS": 1.25, "HSE06, relaxed": 1.14}, "barrier's_range_across_methods": {"eV": 0.17, "percent_of_their_mean": 15}, "zero-point_change_eV": -0.11, "rates": {"100 °C": {"prefactor_THz": 1800.0, "log10_of_the_rate_per_second": {"r²SCAN": 0.7, "HSE06": -0.3, "DD-PBE0": -0.4, "HISS": -1.7, "HSE06, relaxed": -0.2}, "range_in_decades": 2.3, "H's_rate_over_D's": 3.7}, "250 °C": {"prefactor_THz": 670.0, "log10_of_the_rate_per_second": {"r²SCAN": 4.4, "HSE06": 3.8, "DD-PBE0": 3.7, "HISS": 2.8, "HSE06, relaxed": 3.8}, "range_in_decades": 1.7, "H's_rate_over_D's": 2.5}, "400 °C": {"prefactor_THz": 420.0, "log10_of_the_rate_per_second": {"r²SCAN": 6.5, "HSE06": 6.0, "DD-PBE0": 5.9, "HISS": 5.2, "HSE06, relaxed": 6.1}, "range_in_decades": 1.3, "H's_rate_over_D's": 2.1}}, "notes": ["At the end, relaxing in HSE06 led to another structure, with a move of 0.6 Å, so that has no value."]}]}, {"charge": "−1", "start": {"hydrogen_is": "H on metal", "hydrogen": [{"nearest_O_Å": 2.632, "its_metals": "In at 1.86 Å (5 O), In at 1.96 Å (5 O)", "Bader_charge_e": -0.45}]}, "search": "22 relaxations at neighbouring places, 14 NEBs and 17 saddles", "ionising": "It can give electrons to the conduction band, as it becomes a hydroxyl. In r²SCAN the lowest such way found has its top 1.03 eV over the start. That is only an upper bound, and has no rate, since the band lies well over its true edge at this k-point.", "hops": [{"hop": "H moves among the metals", "saddles_on_the_way": 3, "H_moves_Å": [3.17], "film's_change": {"furthest_move": "O by 1.29 Å", "move_over_0.5_Å": "7 O, 2 In and 1 Zn", "bonds_broken": "2 In–O, 1 Ga–O and 3 Zn–O", "bonds_made": "4 In–O and 1 Zn–O"}, "saddle": {"its_unstable_mode_moves_most": "H", "hydrogen": [{"nearest_O_Å": 2.608, "its_metals": "In at 1.91 Å (5 O), Zn at 2.03 Å (4 O)", "Bader_charge_e": -0.44}], "atoms_within_3.5_Å_of_the_moving_H_xyz": "H 0.00 0.00 0.00; In 0.31 1.78 -0.62; Zn 0.27 -1.91 0.63; O 1.95 -1.17 1.28; O -0.88 -2.35 -1.03; O -1.83 1.88 -0.85; O 2.29 1.59 0.13; O -0.61 2.51 1.38; Zn 2.46 0.64 1.82; Zn -2.47 1.86 0.95; O 0.14 0.02 -3.31; In -0.33 1.42 3.09", "imaginary_wavenumber_cm⁻¹": 44}, "end": {"hydrogen_is": "H on metal", "hydrogen": [{"nearest_O_Å": 2.613, "its_metals": "In at 1.80 Å (4 O)", "Bader_charge_e": -0.4}]}, "end_over_the_start_eV": {"r²SCAN": 0.0, "HSE06": 0.2, "DD-PBE0": 0.22, "HISS": 0.43, "HSE06, relaxed": 0.17}, "barrier_eV": {"r²SCAN": 0.42, "HSE06": 0.53, "DD-PBE0": 0.55, "HISS": 0.64, "HSE06, relaxed": 0.53}, "barrier's_range_across_methods": {"eV": 0.23, "percent_of_their_mean": 43}, "zero-point_change_eV": -0.08, "other_saddles_that_slow_it": [{"over_r²SCAN's_highest_eV": {"r²SCAN": -0.02, "HSE06": -0.1, "DD-PBE0": -0.11, "HISS": -0.16}, "imaginary_wavenumber_cm⁻¹": 49, "zero-point_change_eV": -0.05, "prefactor_THz": {"100 °C": 150.0, "250 °C": 140.0, "400 °C": 130.0}}], "rates": {"100 °C": {"prefactor_THz": 380.0, "log10_of_the_rate_per_second": {"r²SCAN": 8.6, "HSE06": 7.4, "DD-PBE0": 7.2, "HISS": 5.9, "HSE06, relaxed": 7.4}, "range_in_decades": 2.7, "H's_rate_over_D's": 1.1}, "250 °C": {"prefactor_THz": 280.0, "log10_of_the_rate_per_second": {"r²SCAN": 10.1, "HSE06": 9.3, "DD-PBE0": 9.1, "HISS": 8.2, "HSE06, relaxed": 9.3}, "range_in_decades": 1.9, "H's_rate_over_D's": 1.1}, "400 °C": {"prefactor_THz": 240.0, "log10_of_the_rate_per_second": {"r²SCAN": 10.9, "HSE06": 10.3, "DD-PBE0": 10.2, "HISS": 9.5, "HSE06, relaxed": 10.3}, "range_in_decades": 1.4, "H's_rate_over_D's": 1.1}}, "notes": ["Its rates, and H's over D's (in r²SCAN), count the other saddle given too, while the barrier and the prefactor beside them are those of r²SCAN's highest alone. A height over it is from single points at both saddles, as the search left them, with spin tested only at a narrow gap. Relaxed HSE06 takes HSE06's."]}, {"hop": "H moves among the metals", "saddles_on_the_way": 2, "H_moves_Å": [3.76], "film's_change": {"furthest_move": "O by 1.12 Å", "move_over_0.5_Å": "4 O and 2 Zn", "bonds_broken": "1 In–O, 1 Ga–O and 2 Zn–O", "bonds_made": "1 In–O and 2 Zn–O"}, "saddle": {"its_unstable_mode_moves_most": "H", "hydrogen": [{"nearest_O_Å": 2.243, "its_metals": "In at 1.89 Å (5 O), Zn at 1.96 Å (4 O), Zn at 2.07 Å (4 O)", "Bader_charge_e": -0.41}], "atoms_within_3.5_Å_of_the_moving_H_xyz": "H 0.00 0.00 0.00; In 0.96 0.50 1.55; Zn -1.91 -0.39 0.26; Zn 0.81 0.53 -1.83; O -0.95 -0.68 1.92; O 1.62 1.58 -0.44; O 1.14 -1.41 -1.74; O -1.63 -1.73 -1.22; In 0.15 -2.70 -0.49; O -2.77 1.31 -0.11; O -0.68 0.79 -2.89", "imaginary_wavenumber_cm⁻¹": 237}, "end": {"hydrogen_is": "H on metal", "hydrogen": [{"nearest_O_Å": 2.378, "its_metals": "Ga at 1.77 Å (4 O), In at 1.98 Å (5 O)", "Bader_charge_e": -0.5}]}, "end_over_the_start_eV": {"r²SCAN": 0.79, "HSE06": 0.83, "DD-PBE0": 0.86, "HISS": 1.01, "HSE06, relaxed": 0.82}, "barrier_eV": {"r²SCAN": 1.26, "HSE06": 1.39, "DD-PBE0": 1.42, "HISS": 1.7, "HSE06, relaxed": 1.38}, "barrier's_range_across_methods": {"eV": 0.43, "percent_of_their_mean": 30}, "zero-point_change_eV": -0.11, "rates": {"100 °C": {"prefactor_THz": 1100.0, "log10_of_the_rate_per_second": {"r²SCAN": -2.0, "HSE06": -3.7, "DD-PBE0": -4.2, "HISS": -7.9, "HSE06, relaxed": -3.6}, "range_in_decades": 5.9, "H's_rate_over_D's": 1.4}, "250 °C": {"prefactor_THz": 710.0, "log10_of_the_rate_per_second": {"r²SCAN": 2.7, "HSE06": 1.5, "DD-PBE0": 1.1, "HISS": -1.5, "HSE06, relaxed": 1.6}, "range_in_decades": 4.2, "H's_rate_over_D's": 1.3}, "400 °C": {"prefactor_THz": 580.0, "log10_of_the_rate_per_second": {"r²SCAN": 5.3, "HSE06": 4.4, "DD-PBE0": 4.1, "HISS": 2.1, "HSE06, relaxed": 4.5}, "range_in_decades": 3.2, "H's_rate_over_D's": 1.3}}}]}], "note_on_the_runs": "A run of rough relaxations has up to four, with the time of all and the steps of the longest.", "run_times": ["rough r²SCAN relaxations of a search, in our DFT code, 10 runs (162 atoms): 109 to 510 s each on 8 vCPUs (AMD EPYC).", "rough r²SCAN bands, with their saddles and descents, in our DFT code, 37 runs (162 atoms): 216 to 2,155 s each on 8 vCPUs (AMD EPYC, Intel Xeon).", "a rough r²SCAN saddle and its descents, in our DFT code (162 atoms): 478 s on 4 vCPUs (AMD EPYC).", "r²SCAN saddle search and single point, in our DFT code, 7 runs (162 atoms): 172 to 817 s each on 8 vCPUs (AMD EPYC, AMD EPYC 9755, Intel Xeon).", "single points in HSE06, DD-PBE0, HISS, with the search for lower states, in our DFT code, 6 runs (162 atoms): 38 to 42 s each on one H100.", "HSE06 saddle search and single point, in our DFT code, 3 runs (162 atoms): 27 to 43 s each on one H100.", "r²SCAN relaxation and single point, in our DFT code, 6 runs (162 atoms): 142 to 402 s each on 8 vCPUs (AMD EPYC, AMD EPYC 9755, Intel Xeon).", "HSE06 relaxation and single point, in our DFT code, 3 runs (162 atoms): 21 to 36 s each on one H100.", "the whole cell's rough r²SCAN force constants, by finite differences, in our DFT code, 4 runs (162 atoms): 176 to 194 s each on one H200.", "the whole cell's rough r²SCAN force constants, by finite differences, in our DFT code, 6 runs (162 atoms): 173 to 214 s each on one H100.", "single points in HSE06, DD-PBE0, HISS, with the search for lower states, in our DFT code, 6 runs (162 atoms): 42 to 73 s each on one H200.", "HSE06 saddle search and single point, in our DFT code, 3 runs (162 atoms): 28 to 36 s each on one H200.", "HSE06 relaxation and single point, in our DFT code, 3 runs (162 atoms): 20 to 29 s each on one H200.", "single points in r²SCAN, HSE06, DD-PBE0, HISS, with the search for lower states, in our DFT code, 4 runs (162 atoms): 44 to 62 s each on one H100."]}